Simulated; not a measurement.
{"formula": "Cs2ZrAs2", "space_group": "Ibam", "property": "Bader charges", "method": {"name": "r²SCAN+rVV10, with Bader's analysis of the density", "program": "our DFT code", "known_error": "In our tests on over 100 crystals, our DFT code's and VASP's mean charges of an element differed by 0.01 e in the median, and by about 0.3 e at most, in perchlorates, where our DFT code's match a calculation with all the electrons."}, "notes": ["A Bader charge is not an oxidation state: in a salt it's usually smaller, and in an alloy it also counts how the atoms share the space.", "Our own script averages the atoms' charges, and gives any maximum of the density on a bond between two like atoms of a non-metal or metalloid to those atoms."], "caution": "The crystal's structure or ground state is in some doubt; see the notes after the results.", "structure": {"cell": {"a": 7.859, "b": 14.471, "c": 6.957}, "sites": [["Cs", "8j", 0.1386, 0.3457, 0], ["Zr", "4a", 0, 0, 0.25], ["As", "8j", 0.1769, 0.0951, 0]], "relaxed_in": "r²SCAN+rVV10", "starting_structure": "a calculated one from the Alexandria database"}, "values": {"mean_charges_e": {"Cs": 0.74, "Zr": 1.7, "As": -1.59}, "mean_basin_volumes_Å3": {"Cs": 42.3, "Zr": 17.0, "As": 47.8}}, "ground_state": {"method": "r²SCAN+rVV10", "program": "our DFT code", "energy_above_hull_meV_per_atom": 0, "magnetic_order": "none"}, "notes_on_the_results": {"notes": ["The remaining notes are on the crystal's structure and ground state.", "At its size, the gap in r²SCAN+rVV10 is typically 20 to 40% too narrow, by our tests, and can be under half the real one."]}, "run_times": {"this_property": ["Our DFT code, r²SCAN+rVV10 single point with Bader charges (10 atoms, 120 k-points): 84 s on 4 vCPUs (Intel Xeon)."]}}